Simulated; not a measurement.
{"formula": "ScAlV2O6", "space_group": "P1", "property": "electronic permittivity and Born charges", "method": {"name": "HSE06 perturbation theory, with the ions held, on the structure from r²SCAN+U (U = 1 eV on V), in its magnetic order", "program": "dft", "known_error": "In our tests of HSE06 on 15 magnetic insulators, beside four in which it gave no value or didn't finish, the electronic permittivity was typically 6% from the measured one, and no crystal's mean error was much over 10%, except in two compounds of Eu, whose values were 20 and 51% too high."}, "notes": ["The indices and the reflectance, at normal incidence, hold well below the gap and above the vibrations, and the polarisability is by Clausius and Mossotti's relation. A single permittivity is a mean over directions, and the single index and the reflectance follow from the mean electronic permittivity. The principal indices are listed lowest first, and the birefringence is their spread.", "Tensors have x along a and y in the plane of a and b, and a Born tensor is that of the atom at its site's listed position, with a row for each direction of the field. An element's sites are numbered in the structure's order.", "The structure's stability wasn't tested in HSE06.", "The remaining notes are on the crystal's structure and ground state.", "In our tests on oxides, the gap in r²SCAN with a U missed measured ones by 0.5 eV on average, and was about as often too wide as too narrow.", "r²SCAN+U can choose the wrong magnetic order, or give one to a crystal that really has none.", "With a U, an order of the d orbitals can distort a crystal far more than it really does."], "caution": "Some of these results are doubtful; see the notes after them.", "structure": {"cell": {"a": 5.037, "b": 5.049, "c": 5.399, "alpha": 63.01, "beta": 62.3, "gamma": 60.69}, "sites": [["Sc", "1a", 0, 0, 0], ["Al", "1a", 0.5159, 0.5048, 0.4778], ["V", "1a", 0.2099, 0.1982, 0.3827], ["V", "1a", 0.718, 0.703, 0.8681], ["O", "1a", 0.1291, 0.4219, 0.6693], ["O", "1a", 0.3244, 0.9002, 0.1849], ["O", "1a", 0.4289, 0.7839, 0.6702], ["O", "1a", 0.5937, 0.3142, 0.1909], ["O", "1a", 0.7968, 0.1314, 0.6624], ["O", "1a", 0.8997, 0.5985, 0.1836]], "relaxed_in": "r²SCAN+U (U = 1 eV on V)", "starting_structure": "a calculated one from the Alexandria database"}, "values": {"electronic_permittivity": 4.5, "refractive_index": 2.12, "principal_refractive_indices": [2.081, 2.134, 2.148], "birefringence": 0.068, "reflectance_below_the_gap": 0.129, "electronic_polarisability_Å3_per_formula_unit": 13.0, "electronic_permittivity_tensor": [[4.57, 0.03, -0.01], [0.03, 4.54, 0.12], [-0.01, 0.12, 4.4]], "born_charges_e": [{"site": "Sc", "mean": 3.9, "tensor": [[4.01, -0.11, -0.16], [0.25, 4.12, 0.06], [0.07, 0.01, 3.59]]}, {"site": "Al", "mean": 3.17, "tensor": [[3.24, -0.04, 0.14], [-0.01, 3.14, -0.01], [-0.03, 0.05, 3.12]]}, {"site": "V1", "mean": 3.54, "tensor": [[3.76, 0.01, -0.13], [0.57, 3.58, 0.24], [-0.32, 0.39, 3.26]]}, {"site": "V2", "mean": 3.51, "tensor": [[3.6, 0.11, 0.12], [-0.65, 3.38, 0.29], [0.16, 0.23, 3.55]]}, {"site": "O1", "mean": -2.38, "tensor": [[-2.04, -0.07, 0.35], [-0.03, -2.81, -0.65], [0.4, -0.67, -2.28]]}, {"site": "O2", "mean": -2.44, "tensor": [[-2.38, -0.05, -0.42], [-0.12, -2.61, -0.7], [-0.57, -0.76, -2.33]]}, {"site": "O3", "mean": -2.33, "tensor": [[-2.66, 0.32, -0.65], [0.39, -2.1, -0.11], [-0.79, -0.13, -2.22]]}, {"site": "O4", "mean": -2.32, "tensor": [[-2.48, 0.08, 0.64], [-0.13, -2.3, -0.24], [0.92, -0.25, -2.18]]}, {"site": "O5", "mean": -2.34, "tensor": [[-2.66, -0.16, 0.4], [-0.25, -2.1, 0.53], [0.33, 0.47, -2.28]]}, {"site": "O6", "mean": -2.31, "tensor": [[-2.39, -0.08, -0.29], [-0.02, -2.3, 0.6], [-0.17, 0.65, -2.23]]}]}, "ground_state": {"method": "r²SCAN+U", "program": "dft", "energy_above_hull_meV_per_atom": 51, "magnetic_order": "ferromagnetic"}, "notes_on_the_results": {"notes": ["Where the gap without exact exchange is narrow or closed, as it is here, HSE06's electronic permittivity can be far off.", "The remaining notes are on the crystal's structure and ground state.", "The crystal's relaxation began in space group R3 with 10 atoms in the primitive cell, and didn't keep that symmetry."]}, "run_times": {"this_property": ["HSE06 single point (10 atoms, 100 k-points, spin-polarised): 7.4 min on 16 vCPUs (Intel Xeon).", "HSE06 DFPT permittivity and Born charges with their ground state (10 atoms, 100 k-points, further k-points of its own for the field's response, spin-polarised): 5.9 min on 32 vCPUs (Intel Xeon).", "Together these used 5.1 vCPU-hours."]}}